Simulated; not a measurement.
{"formula": "CsCl", "space_group": "Pm-3m", "property": "the elastic constants, and the bulk, shear and Young's moduli", "method": {"name": "small strains, starting from the crystal as relaxed in rVV10", "program": "VASP 6.6.1", "run_in": "rVV10", "as_run": ["VASP strained the relaxed crystal, in rVV10."], "in_general": "The cell is strained slightly along each independent direction, its atoms are relaxed, and the elastic constants are read from the stresses, in the ground state's own method and magnetic order. The moduli are Hill's means for a dense polycrystal at 0 K. They say how a perfect crystal gives at first, and nothing of when it yields or breaks. Our DFT code, VASP or ABINIT gives the forces and stresses, and our own scripts fit the constants to them. Outside our DFT code they also relax the atoms, and they correct VASP's stress for its cutoff."}, "notes": ["VASP strained the relaxed crystal, in rVV10."], "structure": {"cell": {"a": 4.097}, "sites": [["Cs", "1a", 0, 0, 0], ["Cl", "1b", 0.5, 0.5, 0.5]], "relaxed_in": "rVV10", "starting_structure": "a measured one from the Crystallography Open Database"}, "values": {"bulk_modulus_in_GPa": 22, "shear_modulus_in_GPa": 12, "Young's_modulus_in_GPa": 31}, "notes_on_the_results": {"notes": ["Elastic constants in GPa (atoms relaxed under strains of about 1%): C₁₁ = 40.5, C₁₂ = 12.5, C₄₄ = 11.1.", "A polycrystal, by Hill's mean: bulk modulus 21.8 GPa, shear modulus 12.2 GPa, Young's modulus 30.8 GPa, Poisson's ratio 0.26."]}, "run_times": {"this_calculation": ["The learned potential PET-OMat, finite-difference Hessian to precondition DFT's relaxation, 2 runs (2 atoms): 1 s each on 4 vCPUs (AMD EPYC).", "VASP, rVV10 relaxation in a fixed cell for the elastic constants, 2 runs (2 atoms, 256 k-points, 1 step): 14 to 15 s each on 16 vCPUs.", "Together these used 7.9 vCPU-minutes."]}}